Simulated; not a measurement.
{"material": "amorphous SiO₂/largely crystalline HfO₂ with an oxide layer of 75% Ho and 25% Ce", "family": "dipole layers between amorphous silica and largely crystalline hafnia", "design": {"dopant": "Ho", "codopant": "Ce", "share": 25}, "added_cations_1e14_per_cm2": {"Ce": 1.81, "Ho": 5.44}, "method": "Learned potentials made this structure. NEP89 quenched the two films, and PET-MAD relaxed them, and then, with every mass set to 25 u, melted the middle of the stack at 5000 K, held it at 3200 K for 4.5 ps, cooled it to 1400 K in 9 ps and then to 100 K, and relaxed it. r²SCAN in our DFT code at 500 eV (PAW, Γ point, dipole correction) then relaxed it for up to 12 steps, towards 0.12 eV/Å. Atoms tagged 0 stayed where the potentials put them, and those tagged 2 moved as one body. The undoped stacks' and crystalline oxides' values were calculated beforehand in our DFT code, with the same PAW files. A threshold shift is the vacuum step of a blank, which is the same stack with a layer of HfO₂, less this stack's. The learned potential is poor for open 4f shells, so it melted Y in place of Ho, and only the DFT relaxation tells the two apart. There Ho is trivalent, with its 4f electrons held in the core, so their levels are left out of the gap.", "check_against_measurements": "This method missed its check: for six elements, differences between mean shifts were 0.32 V off, where 0.25 was allowed and predicting no change gives 0.44. That supports a large change's direction, and not its size. The other quantities are unchecked. No measured shift was compared for Ce. No measured shift was compared for Ho.", "limits": "There is no silicon channel, gate metal or fixed charge, and the layer was put at the interface by hand. The potentials have no explicit long-range electrostatics. PET-MAD's energies favour large dipoles more than r²SCAN's do, so it probably exaggerates differences between layers. The slab's free faces can set its gap. The melt's height is fixed by an assumed volume for each oxide, which the added thickness mostly repeats.", "note": "This is one small glass. Its step scatters from glass to glass by 0.6 to 1.2 V, depending on the layer, so only the mean of many is a prediction. A state's shares are as our DFT code divides it among the atoms, and another division would give other shares.", "caution": "Some of these results are doubtful; see the notes after them.", "zero_of_the_shifts": "The blank only adds HfO₂ to HfO₂, which should shift nothing, yet its vacuum step lies 0.26 ± 0.05 V from that of the stack with no layer, for an unknown cause. So the zero of these shifts is unsure by about that much, and those from the blank were mostly more negative than the measured ones.", "threshold_shift_of_all_cells_V": {"mean": -0.411, "standard_error": 0.067, "cells": 126, "mean_from_the_stack_with_no_layer": -0.133}, "r2SCAN": {"vacuum_step_hafnia_less_silica_eV": -0.819, "slab_gap_eV": 1.615, "highest_filled_state_shares": {"O": 0.95, "Si": 0.0, "Hf": 0.05, "Ho": 0.0, "Ce": 0.0}, "lowest_empty_state_shares": {"O": 0.05, "Si": 0.0, "Hf": 0.01, "Ho": 0.0, "Ce": 0.94}, "threshold_shift_V": -0.57, "largest_force_left_eV_per_angstrom": 0.033, "dopants": {"Ce": {"effective_coordination_number": 4.11, "oxygen_bond_angstrom": 2.159, "share_of_its_oxygens_on_Si": 0.44, "share_of_its_oxygens_on_Hf": 0.67}, "Ho": {"effective_coordination_number": 5.52, "oxygen_bond_angstrom": 2.254, "share_of_its_oxygens_on_Si": 0.43, "share_of_its_oxygens_on_Hf": 0.68}}, "Si_O_Si_bridges": 38, "oxygens_on_one_Si": 20, "O_O_bonds": 0}, "structure_from_the_learned_potentials": {"cell_angstrom": [10.5, 10.5, 29.0], "elements": "O O O Si O O Si Si O O O O O O Si O O Si Si O O O Si O O Si Si Si Si O O O Si Si O O O O O O O O O Si O Si O O O O O O Si Si Si O Si O Si O Si O O Si O Si Si O O O O O O O Hf O O O Hf O O O Hf O O O O Hf Hf Hf O Hf Hf Hf O Hf Hf O Hf O Hf Hf O O O Hf Hf O O O O O Hf O O O Hf O O O Hf Hf O Hf O Hf Hf O O O O O O O O O Hf O O O O O O O O O Ho O O O O O Ho O Ho O O Ce Ho Ho O O O Ce Ho", "tags": "001010111011001110000110000011110101011110001100110011000111111100001100212122211211121222112121112111212212211112122212222121111112221122221212111111111111111111111", "positions_angstrom": [[1.993, 1.491, 8.731], [4.124, 2.274, 7.334], [2.568, 7.032, 15.935], [9.264, 4.665, 5.81], [8.745, 9.145, 10.034], [5.684, 2.677, 5.302], [4.744, 10.029, 9.414], [3.01, 3.322, 11.216], [9.72, 1.556, 13.125], [8.797, 4.752, 7.364], [6.274, 9.842, 9.896], [0.904, 6.063, 9.9], [2.145, 7.383, 7.794], [10.11, 0.345, 8.486], [6.705, 6.112, 9.785], [9.859, 4.237, 11.722], [3.419, 3.462, 9.654], [0.971, 0.713, 7.723], [4.201, 2.12, 5.728], [4.209, 0.537, 5.366], [8.827, 8.846, 5.819], [4.055, 0.745, 10.168], [10.18, 9.788, 9.8], [0.707, 1.694, 6.441], [6.186, 9.282, 5.799], [2.077, 8.446, 6.561], [9.853, 7.606, 6.129], [4.667, 9.713, 6.187], [8.711, 8.489, 14.767], [5.282, 6.411, 10.473], [7.694, 5.52, 10.982], [6.662, 4.881, 8.733], [0.854, 7.152, 8.759], [8.417, 3.98, 11.178], [7.365, 2.613, 7.433], [4.263, 3.396, 12.216], [4.688, 10.034, 7.775], [4.206, 9.112, 15.399], [5.056, 8.072, 12.585], [2.903, 6.978, 11.477], [3.124, 2.263, 15.234], [10.065, 7.369, 7.755], [2.804, 2.816, 5.155], [7.881, 3.848, 8.351], [0.028, 10.452, 11.248], [10.288, 0.061, 12.921], [1.689, 9.894, 7.166], [1.978, 3.761, 7.432], [9.116, 9.701, 13.686], [7.132, 7.485, 8.979], [3.549, 8.567, 5.886], [7.71, 10.076, 7.822], [3.841, 7.831, 16.38], [1.538, 6.097, 11.444], [2.926, 2.761, 8.301], [8.186, 3.61, 5.136], [1.425, 3.113, 6.047], [4.006, 8.741, 10.154], [7.445, 9.09, 9.109], [0.801, 8.632, 9.6], [4.386, 7.528, 11.224], [6.136, 10.336, 14.103], [7.509, 8.918, 15.743], [1.896, 2.547, 16.264], [9.304, 6.249, 5.393], [7.235, 2.443, 5.811], [7.643, 9.903, 6.212], [7.726, 0.898, 5.52], [8.455, 3.252, 9.722], [2.001, 4.55, 11.581], [0.268, 4.088, 5.476], [0.856, 7.983, 5.578], [8.338, 4.892, 23.811], [1.586, 2.576, 19.611], [1.793, 3.14, 23.435], [3.657, 8.362, 17.901], [8.335, 1.393, 23.807], [0.322, 10.141, 22.05], [9.708, 8.39, 22.336], [4.452, 1.313, 20.118], [7.799, 7.502, 13.769], [0.32, 3.142, 22.048], [7.208, 6.884, 19.992], [9.716, 4.731, 14.432], [10.004, 2.979, 18.076], [3.045, 10.147, 21.852], [4.181, 8.459, 20.341], [1.794, 10.14, 23.437], [1.794, 6.639, 23.431], [7.045, 6.64, 23.439], [0.49, 2.798, 15.522], [0.966, 4.692, 18.772], [4.46, 8.392, 22.333], [6.536, 2.239, 17.042], [3.088, 8.392, 23.803], [8.381, 3.373, 19.685], [0.39, 1.326, 18.621], [9.889, 4.681, 20.108], [7.041, 3.14, 23.436], [9.13, 8.224, 20.103], [8.362, 10.152, 19.699], [4.217, 3.916, 14.103], [0.645, 1.391, 23.863], [5.229, 3.783, 17.46], [3.088, 4.89, 23.802], [9.708, 1.39, 22.336], [9.258, 3.931, 16.246], [5.897, 8.394, 23.864], [5.57, 3.139, 22.045], [2.218, 3.779, 17.305], [9.476, 1.425, 20.224], [7.268, 1.314, 18.771], [5.95, 8.347, 14.413], [3.047, 6.642, 21.847], [5.302, 7.038, 16.179], [5.572, 6.642, 22.049], [4.455, 1.39, 22.336], [0.647, 4.893, 23.861], [7.918, 6.657, 18.162], [8.296, 10.141, 21.852], [7.043, 10.141, 23.436], [9.706, 4.891, 22.336], [8.338, 8.39, 23.809], [4.473, 0.672, 15.035], [0.647, 8.388, 23.862], [3.345, 6.941, 19.458], [6.357, 5.542, 17.322], [10.414, 5.444, 17.146], [3.812, 0.526, 13.16], [7.136, 4.863, 20.148], [6.744, 8.973, 19.486], [8.295, 6.641, 21.853], [0.322, 6.64, 22.042], [5.896, 4.89, 23.86], [2.975, 4.918, 19.644], [5.04, 0.825, 17.092], [4.459, 4.89, 22.331], [5.894, 1.39, 23.862], [3.041, 3.136, 21.848], [3.087, 1.392, 23.811], [7.705, 3.846, 17.818], [8.292, 3.144, 21.852], [5.674, 2.372, 14.883], [5.574, 10.142, 22.043], [7.519, 3.299, 12.372], [5.482, 5.364, 13.987], [7.566, 1.511, 13.786], [9.874, 10.032, 18.331], [5.318, 6.397, 18.982], [1.843, 1.215, 17.236], [1.333, 6.763, 18.93], [8.148, 2.179, 15.784], [0.616, 3.352, 13.2], [9.954, 7.862, 15.578], [9.959, 7.62, 17.957], [7.561, 5.122, 15.756], [0.668, 6.599, 12.665], [3.642, 2.93, 19.104], [7.612, 5.332, 13.59], [4.937, 9.997, 18.968], [1.254, 10.201, 13.421], [2.021, 2.104, 11.666], [2.351, 4.587, 14.233], [2.644, 10.461, 11.697], [0.939, 6.257, 14.8]]}, "structure_after_r2SCAN": {"cell_angstrom": [10.5, 10.5, 29.0], "elements": "O O O Si O O Si Si O O O O O O Si O O Si Si O O O Si O O Si Si Si Si O O O Si Si O O O O O O O O O Si O Si O O O O O O Si Si Si O Si O Si O Si O O Si O Si Si O O O O O O O Hf O O O Hf O O O Hf O O O O Hf Hf Hf O Hf Hf Hf O Hf Hf O Hf O Hf Hf O O O Hf Hf O O O O O Hf O O O Hf O O O Hf Hf O Hf O Hf Hf O O O O O O O O O Hf O O O O O O O O O Ho O O O O O Ho O Ho O O Ce Ho Ho O O O Ce Ho", "tags": "001010111011001110000110000011110101011110001100110011000111111100001100212122211211121222112121112111212212211112122212222121111112221122221212111111111111111111111", "positions_angstrom": [[1.993, 1.491, 8.731], [4.124, 2.274, 7.334], [2.66, 7.282, 15.837], [9.264, 4.665, 5.81], [8.758, 9.195, 10.074], [5.684, 2.677, 5.302], [4.794, 10.087, 9.392], [3.108, 3.429, 11.18], [9.862, 1.755, 13.026], [8.797, 4.752, 7.364], [6.307, 9.863, 9.906], [0.946, 6.075, 9.894], [2.145, 7.383, 7.794], [10.11, 0.345, 8.486], [6.759, 6.157, 9.736], [9.988, 4.341, 11.602], [3.457, 3.518, 9.606], [0.971, 0.713, 7.723], [4.201, 2.12, 5.728], [4.209, 0.537, 5.366], [8.827, 8.846, 5.819], [4.136, 0.842, 10.097], [10.2, 9.809, 9.807], [0.707, 1.694, 6.441], [6.186, 9.282, 5.799], [2.077, 8.446, 6.561], [9.853, 7.606, 6.129], [4.667, 9.713, 6.187], [8.825, 8.674, 14.641], [5.354, 6.493, 10.442], [7.81, 5.618, 10.894], [6.67, 4.894, 8.726], [0.854, 7.152, 8.759], [8.529, 4.082, 11.121], [7.365, 2.613, 7.433], [4.389, 3.552, 12.135], [4.688, 10.034, 7.775], [4.298, 9.34, 15.208], [5.135, 8.226, 12.49], [2.976, 7.062, 11.437], [3.277, 2.481, 15.075], [10.065, 7.369, 7.755], [2.804, 2.816, 5.155], [7.881, 3.848, 8.351], [0.108, 10.541, 11.201], [10.4, 0.248, 12.861], [1.689, 9.894, 7.166], [1.978, 3.761, 7.432], [9.198, 9.932, 13.612], [7.188, 7.519, 8.922], [3.549, 8.567, 5.886], [7.71, 10.076, 7.822], [3.947, 8.092, 16.219], [1.612, 6.188, 11.413], [2.926, 2.761, 8.301], [8.186, 3.61, 5.136], [1.425, 3.113, 6.047], [4.024, 8.815, 10.102], [7.479, 9.114, 9.117], [0.789, 8.629, 9.602], [4.45, 7.621, 11.168], [6.283, 10.531, 13.989], [7.625, 9.066, 15.634], [2.061, 2.79, 16.106], [9.304, 6.249, 5.393], [7.235, 2.443, 5.811], [7.643, 9.903, 6.212], [7.726, 0.898, 5.52], [8.492, 3.275, 9.71], [2.11, 4.657, 11.554], [0.268, 4.088, 5.476], [0.856, 7.983, 5.578], [8.523, 5.21, 23.606], [1.742, 2.884, 19.423], [1.978, 3.457, 23.23], [3.805, 8.678, 17.725], [8.52, 1.71, 23.601], [0.507, 10.458, 21.844], [9.893, 8.707, 22.131], [4.627, 1.612, 19.908], [7.933, 7.707, 13.612], [0.505, 3.459, 21.842], [7.385, 7.196, 19.804], [9.844, 4.919, 14.276], [10.142, 3.243, 17.906], [3.23, 10.465, 21.646], [4.342, 8.775, 20.143], [1.979, 10.458, 23.232], [1.979, 6.956, 23.225], [7.23, 6.957, 23.233], [0.638, 3.006, 15.387], [1.121, 5.002, 18.574], [4.645, 8.71, 22.128], [6.672, 2.496, 16.866], [3.273, 8.71, 23.598], [8.539, 3.66, 19.494], [0.551, 1.604, 18.449], [10.045, 4.985, 19.901], [7.226, 3.457, 23.23], [9.294, 8.524, 19.894], [8.525, 10.448, 19.504], [4.372, 4.148, 13.999], [0.83, 1.709, 23.658], [5.366, 4.043, 17.282], [3.273, 5.207, 23.596], [9.893, 1.708, 22.13], [9.392, 4.167, 16.09], [6.082, 8.711, 23.658], [5.755, 3.457, 21.84], [2.37, 4.047, 17.119], [9.65, 1.719, 20.031], [7.423, 1.615, 18.615], [6.073, 8.531, 14.29], [3.232, 6.959, 21.642], [5.392, 7.275, 16.021], [5.758, 6.959, 21.844], [4.64, 1.707, 22.13], [0.832, 5.21, 23.656], [8.096, 6.934, 17.984], [8.481, 10.458, 21.647], [7.228, 10.458, 23.23], [9.891, 5.208, 22.131], [8.523, 8.708, 23.604], [4.624, 0.881, 14.882], [0.832, 8.705, 23.656], [3.493, 7.26, 19.273], [6.517, 5.807, 17.18], [10.571, 5.702, 16.935], [3.953, 0.698, 13.027], [7.279, 5.16, 19.924], [6.907, 9.269, 19.298], [8.48, 6.958, 21.648], [0.507, 6.957, 21.836], [6.081, 5.208, 23.655], [3.117, 5.231, 19.432], [5.224, 1.04, 16.92], [4.644, 5.208, 22.126], [6.079, 1.707, 23.656], [3.226, 3.453, 21.643], [3.272, 1.709, 23.606], [7.841, 4.118, 17.634], [8.477, 3.461, 21.646], [5.827, 2.592, 14.737], [5.759, 10.459, 21.837], [7.636, 3.466, 12.341], [5.643, 5.587, 13.844], [7.71, 1.69, 13.678], [10.034, 10.318, 18.136], [5.466, 6.698, 18.804], [2.029, 1.471, 17.097], [1.465, 7.071, 18.728], [8.291, 2.413, 15.633], [0.738, 3.528, 13.115], [10.088, 8.073, 15.433], [10.111, 7.912, 17.766], [7.717, 5.405, 15.604], [0.736, 6.724, 12.612], [3.794, 3.244, 18.945], [7.763, 5.54, 13.463], [5.111, 10.28, 18.79], [1.353, 10.38, 13.386], [2.116, 2.229, 11.65], [2.502, 4.81, 14.147], [2.723, 10.58, 11.636], [1.062, 6.42, 14.736]]}, "notes_on_the_results": {"known_limit": "Where our DFT code holds a lanthanide's 4f shell in the core, it uses pslibrary's PAW files with an added f projector. That projector was set by agreement with VASP, so a repeat in VASP isn't wholly independent. "}, "run_times": ["melt and quench of 2 cells with the learned potential PET-MAD, 64 runs (165 atoms): 2,097 to 5,542 s each on 4 vCPUs (AMD EPYC, Intel Xeon).", "r²SCAN relaxation in our DFT code, 128 runs (165 atoms): 341 to 6,477 s each on 16 vCPUs (AMD EPYC, Intel Xeon).", "HSE06 single point in our DFT code, 4 runs (165 atoms): 601 to 777 s each on 16 vCPUs (AMD EPYC)."]}